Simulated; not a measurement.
{"formula": "LaY7O12", "space_group": "C2/c", "property": "core-level shift in X-ray photoemission", "of": {"line": "La 3d", "reference": "fcc lanthanum, in space group 225"}, "method": {"name": "r²SCAN without spin–orbit coupling, with a core electron taken out of one atom in a supercell of 40 atoms, and the valence electrons relaxed (ΔSCF). Our own script subtracts the reference crystal's result", "program": "VASP 6.6.1, with our DFT code and pydefect 0.10.1 for a charged supercell's images", "known_error": "We have set no line of La against a measurement, and it may miss by more than other elements' did. In our tests on 16 lines of oxides with a gap, 11 shifts were 0.4 to 1.5 eV above the measured ones, by 1.1 on average, and the others, which were Ti's and those of the narrow-gap Bi₂O₂Se, were up to 0.8 below them."}, "notes": ["The hole leaves the supercell charged. The screening part includes a correction of +0.65 eV for its periodic images, with the electrons' permittivity of 3.8 that our DFT code gives in r²SCAN.", "Counted from the valence band's top, as the known error's measurements of such crystals are too, a shift tells as much of that top as of the atom's charge. Counted from the Fermi level, as most spectra are, the line would lie higher by up to that top's real distance from the conduction band. The top is r²SCAN's, whose error differs between kinds of state, so a small shift between two crystals with unlike tops may be the functional's.", "A real line of La is often split, since a hole can change the filling of the f shell or couple to it, and this gives only one energy for it. The shell needn't screen the hole here as it does in the reference, which can itself shift the line by 1 eV or more. In our tests, a second code's shift was 0.7 eV lower than VASP's for La in LaN, and 1.2 for Ce in CeO₂.", "A positive shift is a higher binding energy than the reference's. The initial-state part is from the level's depth in the ground state, and the screening part is positive where the hole is screened less well than in the reference. Satellites, vibrations and surfaces are left out.", "The level's depth is from the crystal's own cell, and the screening part from two runs of the supercell with the same settings, with the hole and without. There the hole's atom is a species of its own, and the others may have softer PAW files.", "The reference was calculated at its structure as relaxed in r²SCAN.", "The remaining notes are on the crystal's structure and ground state.", "The gap in r²SCAN is typically 20 to 30% too narrow, by our tests."], "structure": {"cell": {"a": 15.083, "b": 10.706, "c": 10.697, "beta": 134.75}, "sites": [["La", "4a", 0, 0, 0], ["Y", "4b", 0, 0.5, 0], ["Y", "4e", 0, 0.2235, 0.25], ["Y", "4e", 0, 0.7151, 0.25], ["Y", "8f", 0.2194, 0.2513, 0.721], ["Y", "8f", 0.2463, 0.4982, 0.5269], ["O", "8f", 0.0967, 0.3718, 0.4577], ["O", "8f", 0.1067, 0.1333, 0.7555], ["O", "8f", 0.1278, 0.3584, 0.0296], ["O", "8f", 0.1333, 0.1453, 0.2381], ["O", "8f", 0.1407, 0.404, 0.7699], ["O", "8f", 0.1463, 0.107, 0.5146]], "relaxed_in": "r²SCAN", "starting_structure": "an ordered model of a disordered alloy, made by putting other elements into a structure from the Materials Project or the Crystallography Open Database and relaxing it with the learned potential PET-OMat"}, "values": {"binding_energy_shift_eV": 0.0, "initial_state_part_eV": -4.38, "screening_part_eV": 4.39, "counted_from": "the valence band's top", "reference_counted_from": "the Fermi level"}, "ground_state": {"method": "r²SCAN", "program": "our DFT code", "energy_above_hull_meV_per_atom": 13, "magnetic_order": "none"}, "notes_on_the_results": {"notes": ["Only the shift is given, since we have no measured line of the reference to set a scale."]}, "run_times": {"this_property": ["Our DFT code, r²SCAN DFPT permittivity and Born charges with their ground state (40 atoms, 24 k-points, further k-points of its own for the field's response): 34 s on 16 vCPUs (AMD EPYC).", "pydefect, image-charge correction: 2 s on 4 vCPUs (AMD EPYC).", "Its runs, timed or not, include those on its reference."]}}